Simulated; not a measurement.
{"material": "amorphous Si₆₇B₂₁H₁₂ at 2.285 g/cm³", "family": "covalent amorphous films", "design": {"base": "Si", "second": "H", "second_percent": 12, "third": "B", "third_percent": 21, "fourth": null, "fourth_percent": 0, "packing": 100}, "nominal_atomic_percent": {"B": 21.0, "H": 12.0, "Si": 67.0}, "method": "One cell of this glass, which learned potentials quenched from the melt and DFT then relaxed. One cell's values scatter about the glass's. Springs hindered gas molecules from forming while it was hot, and where there is Si they also hinder any O from bonding to C or H. The density is an input. So fast a quench leaves far more dangling bonds than a real film has, and the composition may really crystallise or unmix. VASP then calculated the cells in r²SCAN+rVV10 at one k-point, without spin. A cell counts as relaxed if no force is over 0.15 eV/Å. A learned potential proposes how the ions follow a strain or a field, and directions in which it slides are pinned. That can leave one cell's modulus a fifth too high. The moduli are Voigt's averages, an upper bound. Neighbours are counted within 0.4 Å of the sum of their covalent radii but not across four-membered rings, and their means are over the atoms other than hydrogen. The mean bond length averages each kind of bond's median, and leaves out bonds to hydrogen. The formation energy is from the elements' crystals and molecules, whose runs had their own cutoff and k-meshes, with no correction. The electrons' responses are plain r²SCAN's. The spectrum is of independent electrons on a finer mesh, with the empty bands raised by HSE06's shift. The index is at 633 nm, from ε∞ in a finite field, with that spectrum's dispersion. A defect's absorption can pull a cell's index below √ε∞.", "check_against_measurements": {"summary": "Against measurements on deposited films, at their measured densities, this method's mean error, and its root-mean-square error in a change, were: Young's modulus 15% high and 31% (9 cases, and 4 with no value); index 31% high and 76% (10 cases, and 7 with no value); dielectric constant κ 4% low and 23% (13 cases, and 1 with no value). Over amorphous materials of all sorts, they were 1% high and 2% for 50 bond lengths, and 1% high and 13% for 53 coordination numbers. The index did no better than predicting no change. No formation energy or thermal conductivity was compared.", "properties": {"Young's modulus": {"bar": "missed, with an error in a change of 31%, against a bar of 22% and 143% for predicting no change", "least_change_taken_as_resolved": "37%"}, "dielectric constant κ": {"bar": "missed, with an error in a change of 23%, against a bar of 15% and 40% for predicting no change", "least_change_taken_as_resolved": "27%"}, "mean bond length": {"bar": "missed, with an error in a change of 2.7% among films, against a bar of 2% and 22% for predicting no change", "least_change_taken_as_resolved": "4%"}, "mean coordination number": {"bar": "missed, with an error in a change of 13% (15% among films), against a bar of 10% and 69% for predicting no change", "least_change_taken_as_resolved": "17%"}}, "failed": {"refractive index": "an error in a change of 76%, against a bar of 3.5% and 18% for predicting no change"}}, "doubts": ["Its gap in r²SCAN is under 0.25 eV on the spectrum's finer mesh, and defect levels often inflate such a cell's ε∞, which here is 17.7."], "atoms_in_the_cell": {"B": 23, "H": 13, "Si": 73}, "density_g_per_cm3": 2.285, "youngs_modulus_gpa": 127.289, "mean_coordination": 4.375, "mean_bond_length_angstrom": 2.201, "formation_energy_ev_per_atom": 0.214, "pressure_gpa": 0.46, "bulk_modulus_gpa": 83.922, "shear_modulus_gpa": 51.03, "electronic_dielectric_constant": 17.742, "hse06_gap_between_levels_at_gamma_ev": 0.777, "failures": [], "structure_from_the_learned_potential": {"cubic_cell_side_angstrom": 11.888, "positions_angstrom": {"B": [[1.656, 7.328, 2.655], [2.599, 7.741, 11.224], [9.12, 11.85, 1.148], [10.554, 3.67, 5.859], [2.202, 6.318, 10.517], [11.433, 1.145, 11.837], [4.304, 4.282, 1.941], [9.051, 8.407, 8.749], [11.787, 0.79, 1.64], [8.104, 9.652, 7.98], [11.387, 2.44, 1.187], [10.733, 1.704, 2.645], [2.579, 3.07, 4.325], [9.062, 1.228, 2.406], [9.754, 0.637, 11.532], [1.459, 4.86, 7.777], [10.806, 11.554, 0.718], [8.695, 1.607, 0.699], [4.253, 7.034, 7.792], [7.364, 8.378, 8.717], [9.706, 2.71, 1.647], [10.116, 2.352, 11.842], [10.365, 0.029, 2.387]], "H": [[0.388, 1.107, 11.0], [1.897, 3.197, 5.312], [1.494, 4.625, 6.603], [9.995, 3.182, 10.994], [1.95, 2.663, 3.379], [8.324, 10.98, 1.071], [7.806, 4.508, 7.004], [9.411, 3.685, 5.471], [4.186, 6.802, 6.612], [10.472, 11.123, 3.264], [9.328, 3.781, 1.975], [0.976, 0.52, 2.034], [11.218, 2.01, 3.778]], "Si": [[3.204, 0.549, 1.354], [4.028, 9.055, 10.577], [6.462, 7.024, 3.053], [11.311, 5.331, 4.923], [1.292, 9.268, 10.972], [9.024, 0.067, 9.744], [7.854, 1.437, 4.003], [6.03, 2.959, 10.179], [10.993, 1.763, 5.461], [3.61, 8.878, 8.234], [9.217, 8.86, 4.676], [8.264, 8.165, 10.762], [10.731, 6.221, 10.468], [2.873, 11.032, 11.331], [11.855, 10.282, 7.017], [3.031, 3.081, 0.921], [8.285, 5.641, 3.593], [2.634, 10.879, 3.107], [11.584, 9.077, 4.924], [7.195, 3.633, 3.83], [10.066, 10.224, 8.554], [6.788, 2.015, 0.32], [3.334, 0.729, 9.718], [6.434, 2.013, 8.103], [1.688, 1.656, 8.35], [6.868, 5.568, 0.236], [4.886, 8.252, 4.298], [6.22, 10.149, 1.49], [5.728, 0.507, 3.906], [5.219, 0.073, 8.443], [3.72, 2.937, 10.477], [4.227, 9.33, 2.345], [4.917, 6.134, 1.421], [0.83, 0.513, 6.476], [10.271, 3.437, 7.869], [1.257, 8.97, 8.542], [8.059, 10.274, 6.087], [6.981, 10.729, 9.433], [9.18, 5.094, 9.073], [10.549, 8.694, 10.339], [2.944, 5.95, 8.745], [7.197, 5.786, 6.496], [0.898, 9.228, 2.836], [0.764, 4.963, 10.931], [6.316, 9.352, 11.183], [9.989, 6.872, 7.847], [8.754, 1.614, 7.97], [3.676, 4.696, 3.84], [0.831, 3.912, 1.129], [9.031, 6.347, 0.149], [0.829, 7.091, 5.618], [5.856, 10.283, 5.173], [0.411, 5.69, 2.65], [3.999, 1.766, 4.961], [6.224, 3.781, 1.705], [11.519, 9.688, 0.79], [2.801, 6.914, 4.281], [6.158, 6.817, 8.348], [3.053, 7.617, 1.255], [4.253, 10.637, 6.804], [0.551, 6.775, 7.898], [5.611, 4.655, 5.203], [9.657, 8.353, 1.363], [2.765, 11.733, 5.357], [9.219, 6.676, 5.507], [10.093, 6.289, 2.282], [6.917, 5.114, 9.843], [7.84, 8.915, 2.663], [4.902, 3.041, 6.705], [3.103, 3.553, 8.209], [0.459, 3.566, 9.008], [8.961, 0.598, 5.861], [5.526, 0.452, 1.535]]}}, "structure_relaxed_by_dft": {"cubic_cell_side_angstrom": 11.888, "positions_angstrom": {"B": [[1.651, 7.273, 2.668], [2.662, 7.696, 11.22], [9.078, 11.864, 1.129], [10.561, 3.646, 5.87], [2.23, 6.251, 10.542], [11.393, 1.145, 11.805], [4.225, 4.331, 1.994], [9.082, 8.438, 8.739], [11.754, 0.787, 1.615], [8.177, 9.727, 8.062], [11.353, 2.439, 1.152], [10.7, 1.719, 2.625], [2.535, 3.063, 4.308], [9.03, 1.24, 2.383], [9.702, 0.645, 11.509], [1.481, 4.886, 7.803], [10.761, 11.558, 0.689], [8.649, 1.63, 0.679], [4.31, 6.972, 7.775], [7.382, 8.472, 8.918], [9.672, 2.725, 1.614], [10.078, 2.359, 11.809], [10.328, 0.038, 2.369]], "H": [[0.349, 1.107, 10.959], [1.828, 3.099, 5.297], [1.58, 4.642, 6.623], [9.966, 3.191, 10.955], [1.936, 2.68, 3.321], [8.294, 10.979, 1.053], [7.821, 4.515, 7.031], [9.429, 3.636, 5.416], [4.231, 6.695, 6.602], [10.434, 11.123, 3.247], [9.283, 3.802, 1.924], [0.945, 0.506, 2.007], [11.198, 2.074, 3.738]], "Si": [[3.202, 0.538, 1.317], [4.08, 9.018, 10.543], [6.489, 7.072, 3.181], [11.342, 5.294, 4.957], [1.354, 9.212, 10.969], [8.979, 0.058, 9.705], [7.816, 1.459, 3.971], [6.005, 2.976, 10.126], [11.005, 1.74, 5.461], [3.664, 8.832, 8.217], [9.22, 8.888, 4.738], [8.386, 8.225, 10.875], [10.717, 6.217, 10.553], [2.908, 11.009, 11.295], [0.009, 10.265, 6.996], [3.008, 3.081, 0.91], [8.291, 5.654, 3.658], [2.641, 10.841, 3.053], [11.59, 9.069, 4.897], [7.171, 3.672, 3.825], [10.175, 10.237, 8.596], [6.745, 2.068, 0.281], [3.32, 0.737, 9.7], [6.403, 1.993, 8.078], [1.679, 1.647, 8.331], [6.868, 5.615, 0.123], [4.867, 8.259, 4.366], [6.229, 10.166, 1.497], [5.699, 0.523, 3.875], [5.186, 0.056, 8.413], [3.7, 2.949, 10.463], [4.266, 9.274, 2.36], [5.114, 6.177, 1.477], [0.862, 0.497, 6.435], [10.271, 3.437, 7.878], [1.294, 8.923, 8.526], [8.065, 10.322, 6.141], [6.913, 10.745, 9.458], [9.205, 5.082, 9.113], [10.668, 8.681, 10.357], [3.033, 5.886, 8.778], [7.215, 5.787, 6.499], [0.906, 9.182, 2.799], [0.754, 4.942, 10.938], [6.347, 9.327, 11.206], [9.974, 6.846, 7.876], [8.722, 1.625, 7.945], [3.607, 4.735, 3.897], [0.808, 3.895, 1.128], [9.026, 6.337, 0.25], [0.811, 7.094, 5.623], [5.876, 10.303, 5.152], [0.415, 5.641, 2.686], [3.971, 1.764, 4.925], [6.16, 3.842, 1.703], [11.462, 9.688, 0.733], [2.783, 6.943, 4.335], [6.214, 6.894, 8.359], [2.992, 7.554, 1.26], [4.246, 10.601, 6.771], [0.533, 6.77, 7.882], [5.596, 4.696, 5.192], [9.672, 8.365, 1.515], [2.776, 11.702, 5.302], [9.269, 6.692, 5.547], [10.112, 6.294, 2.358], [6.928, 5.118, 9.77], [7.836, 8.978, 2.746], [4.907, 3.05, 6.659], [3.098, 3.525, 8.138], [0.445, 3.551, 9.002], [8.954, 0.636, 5.833], [5.51, 0.464, 1.494]]}}, "run_times": ["melt and quenches on learned NEPs in LAMMPS, and an anneal on PET-MAD-S 1.6, 6 runs (109 to 110 atoms): 2,637 to 3,086 s each on 4 vCPUs (Intel Xeon).", "r²SCAN+rVV10 relaxation in VASP, 6 runs (109 to 110 atoms): 388 to 834 s each on 16 vCPUs (AMD EPYC, Intel Xeon).", "r²SCAN response to a field in VASP, with no result, 3 runs: 36 to 61 s each on 16 vCPUs (AMD EPYC, Intel Xeon).", "r²SCAN+rVV10 elastic constants in VASP, 6 runs (109 to 110 atoms): 462 to 1,340 s each on 16 vCPUs (AMD EPYC, Intel Xeon).", "HSE06 levels in VASP, 4 runs (109 atoms): 65 to 79 s each on 16 vCPUs (AMD EPYC, Intel Xeon).", "r²SCAN optical spectrum in VASP, 4 runs (109 atoms): 239 to 583 s each on 16 vCPUs (AMD EPYC, Intel Xeon).", "r²SCAN response to a field in VASP (109 atoms): 789 s on 16 vCPUs (Intel Xeon).", "r²SCAN+rVV10 force constants in VASP (109 atoms): 378 s on 16 vCPUs (AMD EPYC)."]}